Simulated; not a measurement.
{"formula": "Sr2Fe4CP3", "space_group": "Amm2", "property": "magnetic ground state among collinear orders", "method": {"name": "r²SCAN", "program": "dft", "known_error": "On metals of V to Ni other than oxides and halides in our tests, it told rightly whether a magnet has a net moment or is an antiferromagnet in 82 of 96, made strong magnets' net moments 14% too large on average, and gave moments to 13 of 22 that have no magnetic order. Its competing phases and elements may have used any of our builds. Put on one zero, their energies agreed within 0.13 meV per atom in nine of ten, but about one magnetic run in fifty ended in another state."}, "notes": ["The moments are spins alone, and a site's is that within a sphere whose radius is about 0.4 of its atom's shortest bond.", "r²SCAN puts the magnetic metals Cr, Fe and Co too low in energy beside many of their compounds, so one that has been made can seem unstable, most of all where that element is among its competing phases.", "Plain r²SCAN's moments in the antiferromagnetic metals that we tested were about right where the measured ones are large, but 1 to 2 μB too high where those are about 2 μB or less. Plain r²SCAN also gives moments, small or large, to many metals that have no magnetic order."], "caution": "Some of these results are doubtful; see the notes after them.", "structure": {"cell": {"a": 5.247, "b": 5.339, "c": 11.777}, "sites": [["Sr", "2a", 0, 0, 0], ["Sr", "2b", 0.5, 0, 0.5022], ["Fe", "8f", 0.2399, 0.2419, 0.7413], ["C", "2a", 0, 0, 0.6788], ["P", "2a", 0, 0, 0.355], ["P", "2b", 0.5, 0, 0.1411], ["P", "2b", 0.5, 0, 0.8457]], "relaxed_in": "r²SCAN", "starting_structure": "a calculated one, made by putting other elements into a structure from the Materials Project or the Crystallography Open Database and relaxing it with the learned potential PET-OMat"}, "values": {"magnetic_order": "antiferromagnetic", "kind_of_order_is_decided_in_this_method": true, "net_moment_μB_per_formula_unit": 0.0, "site_moments_μB": {"Fe": [2.04, -2.04]}, "list_of_orders": [{"order": "the ground state's order (spins opposed in all of the Fe–Fe pairs at 2.52 Å, all at 2.58 Å, none at 2.73 Å and all at 2.76 Å)", "energy_meV_per_magnetic_atom": -220}, {"order": "spins opposed in none of the Fe–Fe pairs at 2.52 Å, all at 2.58 Å, none at 2.73 Å and all at 2.76 Å", "energy_meV_per_magnetic_atom": -174}, {"order": "spins opposed in all of the Fe–Fe pairs at 2.52 Å, none at 2.58 Å, all at 2.73 Å and none at 2.76 Å", "energy_meV_per_magnetic_atom": -162}, {"order": "spins opposed in all of the Fe–Fe pairs at 2.52 Å, all at 2.58 Å, all at 2.73 Å and all at 2.76 Å", "energy_meV_per_magnetic_atom": -150}, {"order": "parallel spins", "energy_meV_per_magnetic_atom": 0}]}, "ground_state": {"method": "r²SCAN", "program": "dft", "energy_above_hull_meV_per_atom": 110}, "notes_on_the_results": {"notes": ["By their coarse meshes of k-points, the list's energies can be several meV off.", "Spins are opposed in all of the Fe–Fe pairs at 2.52 Å and in all at 2.58 Å.", "This is the lowest state found from 33 collinear starts. The list's distances and energies, per Fe, are from rougher runs with fewer k-points, on one structure close to the final one. With the two compared states relaxed and with the full k-points, this state lies 189 meV per Fe below parallel spins. The list leaves out further states, from −125 up."]}}